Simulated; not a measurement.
{"formula": "Sc3O3(PO4)", "space_group": "R3m", "property": "refractive index and optical absorption", "method": {"name": "r²SCAN by independent particles, moved to HSE06's gap, without excitons, local fields, phonons or spin–orbit coupling", "program": "dft", "known_error": "In our tests on 54 crystals with direct gaps over 1.2 eV, it missed the refractive index measured below the gap by 3% on average, while Abbe numbers were about a quarter too high, and absorption near the edge was often only half the measured."}, "notes": ["The onsets share the error of HSE06's gap. In our tests on 19 crystals other than halides to which it gave over 6 eV, HSE06 missed the measured gap, mostly an edge of absorption, by 0.65 eV on average, and was usually too narrow.", "Coordinates of k are in the reciprocal axes of the conventional cell.", "The remaining notes are on the crystal's structure and ground state.", "The gap in r²SCAN is typically 20 to 30% too narrow, by our tests."], "structure": {"cell": {"a": 8.317, "c": 7.214}, "sites": [["Sc", "9b", 0.1317, 0.8683, 0], ["P", "3a", 0, 0, 0.5974], ["O", "3a", 0, 0, 0.8158], ["O", "9b", 0.2079, 0.7921, 0.7694], ["O", "9b", 0.2321, 0.7679, 0.1987]], "relaxed_in": "r²SCAN", "starting_structure": "a calculated one from the Open Quantum Materials Database"}, "values": {"refractive_index_at_long_wavelengths": 1.77, "electronic_permittivity": 3.15, "refractive_index_at_589_nm": 1.8, "birefringence_at_long_wavelengths": 0.001, "birefringence_at_589_nm": 0.001, "abbe_number": 49, "onset_of_direct_absorption_at_1_per_μm_eV": 6.91, "onset_above_band_gap_eV": 0.28, "onset_of_direct_absorption_at_10_per_μm_eV": 7.05, "direct_absorption_at_589_nm_per_μm": 0, "efficiency_of_an_ideal_solar_cell_0.5_μm_thick_by_direct_absorption_percent": 0.0}, "ground_state": {"method": "r²SCAN", "program": "dft", "energy_above_hull_meV_per_atom": 79, "magnetic_order": "none"}, "notes_on_the_results": {"notes": ["Every transition is moved up by 1.38 eV, which makes the least direct gap 6.90 eV, as in HSE06. The band gap in HSE06 is 6.63 eV, and without phonons nothing is absorbed between the two.", "The transition across r²SCAN's least direct gap, at the zone-boundary point k = (0, 1, 0.5), is forbidden or nearly so: its Kane energy 2|p|²/m is under 0.01 eV. The first transition at that point whose mean Kane energy is 1 eV or more lies 0.48 eV higher.", "The polarisations' onsets lie close together: their spread, from where one reaches 1 per μm to where all do, is 0.05 eV.", "Up to 14 eV, the mean ε₂, smoothed by 0.1 eV, has peaks of 3.2 at 7.4 eV, 3.4 at 7.9 eV, 5.1 at 9.3 eV and 5.0 at 10.1 eV."]}, "run_times": {"this_property": ["HSE06 single point with band energies (11 atoms, 54 k-points, bands at 3 k-points): 15 s on 16 vCPUs (AMD EPYC).", "r²SCAN single point with independent-particle optics (11 atoms, 128 k-points, 90 bands, k·p interpolation between the k-points): 37 s on 4 vCPUs (AMD EPYC).", "r²SCAN single point with independent-particle optics (11 atoms, 128 k-points, 1 k-point for the optics, 38 empty bands): 13 s on 4 vCPUs (AMD EPYC).", "Together these used 7.3 vCPU-minutes."]}}